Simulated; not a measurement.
{"formula": "SrNi2RhGa4", "space_group": "R-3m", "property": "electric field gradients and quadrupole couplings", "method": {"name": "r²SCAN", "program": "our DFT code", "known_error": "In our tests on 74 crystals, 83 quadrupole couplings of various elements lay typically 10% from the measured ones, and within 25% four times in five, though small ones can be far off."}, "notes": ["The gradients are for atoms at rest. Vzz is the tensor's principal value of largest size. A coupling is the size of eQVzz/h, for the isotope's tabulated quadrupole moment Q (Stone, IAEA, INDC(NDS)-0833, 2021). A site's number counts its element's sites in the structure's order.", "The gradient at Ni is less sure than the known error says. In our repeats of gradients over 0.3 × 10²¹ V/m² that passed our other checks, our DFT code's and VASP's sizes differed by over a quarter at 17 of 48 sites of Ni and 12 of 44 of Ir, against 4% of all others."], "caution": "Some of these results are doubtful; see the notes after them.", "structure": {"cell": {"a": 4.086, "c": 28.432}, "sites": [["Sr", "3a", 0, 0, 0], ["Ni", "6c", 0, 0, 0.2236], ["Rh", "3b", 0, 0, 0.5], ["Ga", "6c", 0, 0, 0.1315], ["Ga", "6c", 0, 0, 0.4095]], "relaxed_in": "r²SCAN", "starting_structure": "a calculated one from the Alexandria database"}, "values": {"sites": {"Sr": {"Vzz_1e21_V_per_m2": 0.02}, "Ni": {"Vzz_1e21_V_per_m2": -0.81, "asymmetry": 0.0, "isotope": "61Ni", "quadrupole_coupling_size_MHz": 3.16, "highest_NQR_line_MHz": 1.58}, "Rh": {"Vzz_1e21_V_per_m2": -1.33, "asymmetry": 0.0}, "Ga1": {"Vzz_1e21_V_per_m2": 7.92, "asymmetry": 0.0, "Vzz_axis": "along c (towards a neighbouring Ni)", "isotope": "69Ga", "quadrupole_coupling_size_MHz": 32.7, "highest_NQR_line_MHz": 16.4}, "Ga2": {"Vzz_1e21_V_per_m2": -6.26, "asymmetry": 0.0, "Vzz_axis": "along c (towards a neighbouring Rh)", "isotope": "69Ga", "quadrupole_coupling_size_MHz": 25.9, "highest_NQR_line_MHz": 12.9}}}, "ground_state": {"method": "r²SCAN", "program": "our DFT code", "energy_above_hull_meV_per_atom": 77, "magnetic_order": "none"}, "notes_on_the_results": {"notes": ["By Löwdin's projections, Ga1's p orbital along the axis of Vzz holds 0.67 electrons, and the two across it 0.80 each on average; Ga2's p orbital along the axis of Vzz holds 0.86 electrons, and the two across it 0.72 each on average. These counts move charge from anions to cations, so they compare only between sites with like neighbours, and to about 0.03 electron. In our tests an imbalance of under 0.2 electron followed the gradient poorly.", "At Sr, Ni and Rh, a coarser mesh of k-points may change the gradient by up to a quarter, or by 0.04 × 10²¹ V/m² where it is small.", "At Sr the asymmetry comes out as 0.00, and 87Sr's coupling and highest NQR line as 0.164 and 0.027 MHz. Only Vzz is given as a value, and it shows only that the gradient is near zero, since in a metal so small a one may be mostly the k-mesh's noise."]}, "run_times": {"this_property": ["Our DFT code, r²SCAN single point with electric field gradients, 2 runs (8 atoms): 11 s (1,728 k-points) and 16 s (3,267 k-points) on 16 vCPUs (AMD EPYC).", "Our DFT code, r²SCAN single point (8 atoms, 722 k-points): 23 s on 4 vCPUs (AMD EPYC).", "Together these used 8.7 vCPU-minutes."]}}